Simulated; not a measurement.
{"formula": "SnGeF6", "space_group": "C2/m", "property": "relaxed structure and formation energy", "method": {"name": "r²SCAN", "program": "dft", "known_error": "On oxides and halides in our tests, it missed measured formation enthalpies by 0.07 eV per atom and volumes by 1% on average. Its competing phases and elements may have used one too. Put on one zero, their energies agreed within 0.13 meV per atom in nine of ten, but about one magnetic run in fifty ended in another state."}, "notes": ["A learned potential took the relaxation's first steps, and DFT finished it. No distortion of lower symmetry was looked for, except any that an order of spins or orbitals brings, so the crystal may be unstable against one.", "The values with spin–orbit coupling rest on a further run, with no atom moved. All the others leave it out.", "The hull is built from a list of measured and predicted phases of these elements, in the same method. Most of those were relaxed by a learned potential and then loosely by DFT, which in a few left the potential's cell as it was.", "A label such as F1 counts that element's sites, in the structure's order.", "The formation energy is relative to grey Sn, diamond Ge and F₂ molecules.", "The gap of a halide in r²SCAN is typically 25 to 35% too narrow, by our tests."], "values": {"formation_energy_eV_per_atom": -2.545, "energy_above_hull_meV_per_atom": 38, "cohesive_energy_eV_per_atom": 4.1, "band_gap_eV": 4.7, "gap_is_direct": false, "least_direct_gap_eV": 5.01, "density_g_per_cm3": 4.8, "volume_Å3_per_atom": 13.19, "magnetic_order": "none", "formation_energy_with_spin_orbit_eV_per_atom": -2.539, "band_gap_with_spin_orbit_eV": 4.65, "least_direct_gap_with_spin_orbit_eV": 4.96, "dimensions_of_bonding": 3, "is_polar": false, "nearest_neighbours_Å": {"Ge–F": 1.8, "Sn–F": 2.49}, "neighbours": {"Sn": "10 F (4 at 2.49, 2 at 2.53 and 4 at 2.96 Å) [2 more F at 3.34 Å]", "Ge": "6 F (2 at 1.80 and 4 at 1.81 Å) [GeF₆ octahedron]", "F1": "1 Ge at 1.80 Å and 1 Sn at 2.53 Å (Ge–F–Sn 106°)", "F2": "1 Ge at 1.81 Å and 2 Sn at 2.49 and 2.96 Å"}, "shortest_distances_of_other_pairs_Å": {"Sn–Ge": 3.48}, "lowest_mixture_of_other_formulas": [{"formula": "Sn2GeF8", "space_group": "C2/m", "share_of_atoms": 0.688, "formation_energy_eV_per_atom": -2.528, "structure_is_from": "Alexandria"}, {"formula": "GeF4", "space_group": "Cmce", "share_of_atoms": 0.312, "formation_energy_eV_per_atom": -2.532, "structure_is_from": "our own calculations"}], "energy_above_that_mixture_meV_per_atom": -16}, "structure": {"cell": {"a": 6.74, "b": 6.614, "c": 5.008, "beta": 109.04}, "sites": [["Sn", "2a", 0, 0, 0], ["Ge", "2d", 0, 0.5, 0.5], ["F", "4i", 0.2358, 0, 0.5089], ["F", "8j", 0.0808, 0.3108, 0.7749]], "relaxed_in": "r²SCAN", "before_relaxation": {"source": "a calculated one from the Open Quantum Materials Database", "space_group": "C2/m", "cell": {"a": 6.35, "b": 6.612, "c": 4.838, "beta": 106.96}, "sites": [["Sn", "2a", 0, 0, 0], ["Ge", "2d", 0, 0.5, 0.5], ["F", "4i", 0.222, 0, 0.5298], ["F", "8j", 0.0896, 0.3118, 0.7833]]}}, "notes_on_the_results": {"notes": ["Through its 10 F, Sn shares faces with 2 Ge, edges with 4 Sn, and corners with 4 Ge. Through its 6 F, Ge shares faces with 2 Sn, and corners with 4 Sn.", "The crystal lies 38 meV per atom above another structure of this formula, one from Alexandria in space group C2/c. That structure has a formation energy of −2.583 eV per atom and 13.7 Å³ per atom, and is listed with 16 atoms in its primitive cell. On its own mesh of k-points, that structure's gap is 5.0 eV in r²SCAN.", "The GeF₄ in the mixture lies 4 meV per atom below a measured form, which is in space group I-43m (COD 1530188).", "No moments survive from a start with parallel spins.", "The band gap is indirect, from a point near k = (0, 0.55, 0.49) to the zone-boundary point k = (0.5, 0.5, 0). The least direct gap lies at the zone-boundary point k = (0.5, 0.5, 0). Here k is in the reciprocal axes of the conventional cell."]}, "run_times": {"relaxation_and_ground_state": ["The learned potential PET-MAD, first guess at the structure, which DFT may not use (8 atoms): 16 s on 4 vCPUs (AMD EPYC).", "r²SCAN single point, 2 runs (8 atoms): 7 s (60 k-points) and 10 s (100 k-points, spin-polarised) on 4 vCPUs (AMD EPYC).", "r²SCAN relaxation (8 atoms, 100 k-points, 11 steps): 22 s on 4 vCPUs (AMD EPYC).", "r²SCAN relaxation (8 atoms, 360 k-points, 2 steps): 7 s on 16 vCPUs (AMD EPYC).", "r²SCAN single point with band energies, 3 runs (8 atoms, 100 k-points): from 7 s (bands at 45 k-points) to 10 s (bands at 170 k-points) on 4 vCPUs (AMD EPYC), summing to 26 s.", "r²SCAN+SOC single point with band energies (8 atoms, 60 k-points, bands at 12 k-points): 12 s on 4 vCPUs (AMD EPYC).", "Together these used 8.1 vCPU-minutes."]}}